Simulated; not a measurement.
{"formula": "Sc7P3", "space_group": "P6_3mc", "property": "electric field gradients and quadrupole couplings", "method": {"name": "r²SCAN", "program": "dft", "known_error": "In our tests on 74 crystals, none a known magnet or with a U, 83 quadrupole couplings lay typically 10% from the measured ones, but small ones can be far off, and in four salts with nearly degenerate d orbitals Fe's Mössbauer splittings were mostly 1.6 to 3 times too large."}, "notes": ["The gradients are for atoms at rest. Vzz is the tensor's principal value of largest size. A coupling is the size of eQVzz/h, for the isotope's tabulated quadrupole moment Q (Stone, IAEA, INDC(NDS)-0833, 2021). A site's number counts its element's sites in the structure's order.", "The gradients are those of the magnetic state, whose order, uneven filling of the orbitals or slight distortion can give a site a gradient or an asymmetry that the structure's symmetry forbids. Where it makes a site's atoms differ, the largest is given. An NQR line leaves out the hyperfine field of that order, which would split it."], "caution": "Some of these results are doubtful; see the notes after them.", "structure": {"cell": {"a": 8.97, "c": 5.675}, "sites": [["Sc", "2b", "1/3", "2/3", 0], ["Sc", "6c", 0.1237, 0.8763, 0.1715], ["Sc", "6c", 0.4651, 0.5349, 0.4356], ["P", "6c", 0.1915, 0.8085, 0.728]], "relaxed_in": "r²SCAN", "starting_structure": "a calculated one from the Materials Project"}, "values": {"sites": {"Sc1": {"Vzz_1e21_V_per_m2": 0.63, "asymmetry": 0.0, "Vzz_axis": "along c", "isotope": "45Sc", "quadrupole_coupling_size_MHz": 3.35, "highest_NQR_line_MHz": 0.717}, "Sc2": {"Vzz_1e21_V_per_m2": 3.57, "asymmetry": 0.32, "Vzz_axis": "at 87° to its shortest bond (to P)", "isotope": "45Sc", "quadrupole_coupling_size_MHz": 19.0, "highest_NQR_line_MHz": 4.02}, "Sc3": {"Vzz_1e21_V_per_m2": -3.7, "asymmetry": 0.16, "Vzz_axis": "at 70° to its shortest bond (to P)", "isotope": "45Sc", "quadrupole_coupling_size_MHz": 19.7, "highest_NQR_line_MHz": 4.21}, "P": {"Vzz_1e21_V_per_m2": -3.15, "asymmetry": 0.45}}}, "ground_state": {"method": "r²SCAN", "program": "dft", "energy_above_hull_meV_per_atom": 9, "magnetic_order": "ferromagnetic"}, "notes_on_the_results": {"notes": ["At P, a coarser mesh of k-points may change the gradient by up to a quarter, or by 0.04 × 10²¹ V/m² where it is small.", "The remaining notes are on the crystal's structure and ground state.", "DFT often gives a metal weak moments that the real one lacks, so this one's may not be real."]}, "run_times": {"this_property": ["r²SCAN single point with electric field gradients, 2 runs (20 atoms, spin-polarised): 50 s (324 k-points) and 86 s (539 k-points) on 16 vCPUs (AMD EPYC)."]}}